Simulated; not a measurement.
{"formula": "Na2Be4(B2O5)(BO3)2", "space_group": "P1", "property": "relaxed structure and ground state", "method": {"name": "SCAN", "program": "VASP 6.6.1", "in_general": "The crystal is relaxed with density functional theory in VASP, a plane-wave PAW code, using SCAN, a meta-GGA functional, with spin. DFT starts from a learned potential's guess (PET-MAD or PET-OMat) where that lies near the starting structure, and from the starting structure too where the guess goes far. A few collinear magnetic orders are tried wherever a moment survives, and the relaxation keeps the starting symmetry unless such an order lowers it. All this is at 0 K, for perfectly ordered crystals, without zero-point energy, spin–orbit coupling, a Hubbard U or long-range dispersion forces. VASP gives the energies, forces and stresses, and our own optimiser moves the atoms and the cell, with the stress corrected for the finite cutoff."}, "structure": {"cell": {"a": 8.818, "b": 12.678, "c": 15.19, "alpha": 89.99, "beta": 89.98, "gamma": 69.56}, "sites": [["Na", "1a", 0, 0, 0], ["Na", "1a", 0.0032, 0.502, 0.6619], ["Na", "1a", 0.026, 0.4313, 0.2063], ["Na", "1a", 0.0274, 0.9525, 0.5331], ["Na", "1a", 0.1137, 0.5449, 0.901], ["Na", "1a", 0.1228, 0.9848, 0.7621], ["Na", "1a", 0.129, 0.4663, 0.4373], ["Na", "1a", 0.1837, 0.907, 0.2991], ["Na", "1a", 0.4751, 0.0307, 0.7976], ["Na", "1a", 0.5249, 0.4852, 0.9379], ["Na", "1a", 0.5254, 0.9634, 0.2608], ["Na", "1a", 0.5288, 0.4132, 0.4034], ["Na", "1a", 0.6242, 0.0002, 0.0391], ["Na", "1a", 0.6259, 0.5141, 0.7023], ["Na", "1a", 0.6458, 0.9611, 0.5092], ["Na", "1a", 0.6591, 0.437, 0.1593], ["Be", "1a", 0.0349, 0.7941, 0.8871], ["Be", "1a", 0.0361, 0.2639, 0.0613], ["Be", "1a", 0.0448, 0.2726, 0.5517], ["Be", "1a", 0.0641, 0.7388, 0.3929], ["Be", "1a", 0.0985, 0.1874, 0.8895], ["Be", "1a", 0.1041, 0.6875, 0.0553], ["Be", "1a", 0.1072, 0.1499, 0.3971], ["Be", "1a", 0.113, 0.6578, 0.5622], ["Be", "1a", 0.2895, 0.2982, 0.8064], ["Be", "1a", 0.301, 0.7775, 0.6366], ["Be", "1a", 0.31, 0.2529, 0.3091], ["Be", "1a", 0.3154, 0.7704, 0.1462], ["Be", "1a", 0.3324, 0.1808, 0.6459], ["Be", "1a", 0.3346, 0.7004, 0.8089], ["Be", "1a", 0.335, 0.1769, 0.137], ["Be", "1a", 0.3604, 0.6498, 0.3026], ["Be", "1a", 0.5334, 0.2807, 0.0626], ["Be", "1a", 0.5404, 0.7902, 0.8976], ["Be", "1a", 0.5462, 0.253, 0.5557], ["Be", "1a", 0.5513, 0.755, 0.3897], ["Be", "1a", 0.5908, 0.1908, 0.8956], ["Be", "1a", 0.6074, 0.6688, 0.0519], ["Be", "1a", 0.6113, 0.6774, 0.5611], ["Be", "1a", 0.6194, 0.1456, 0.3881], ["Be", "1a", 0.7911, 0.2933, 0.8116], ["Be", "1a", 0.8079, 0.7625, 0.1477], ["Be", "1a", 0.808, 0.7862, 0.6379], ["Be", "1a", 0.8155, 0.2529, 0.3065], ["Be", "1a", 0.8291, 0.6971, 0.8052], ["Be", "1a", 0.835, 0.1652, 0.1389], ["Be", "1a", 0.8363, 0.1894, 0.6477], ["Be", "1a", 0.856, 0.6534, 0.3127], ["B", "1a", 0.0616, 0.2395, 0.7244], ["B", "1a", 0.0726, 0.7251, 0.7248], ["B", "1a", 0.0791, 0.1939, 0.2258], ["B", "1a", 0.0841, 0.7078, 0.2246], ["B", "1a", 0.303, 0.2469, 0.9747], ["B", "1a", 0.306, 0.4832, 0.0921], ["B", "1a", 0.3125, 0.7468, 0.9764], ["B", "1a", 0.3165, 0.9858, 0.9393], ["B", "1a", 0.3192, 0.4582, 0.2601], ["B", "1a", 0.3223, 0.9713, 0.1085], ["B", "1a", 0.3299, 0.9782, 0.6076], ["B", "1a", 0.3318, 0.2024, 0.4748], ["B", "1a", 0.3353, 0.7049, 0.4751], ["B", "1a", 0.3402, 0.957, 0.4386], ["B", "1a", 0.3465, 0.4885, 0.7639], ["B", "1a", 0.3501, 0.4575, 0.5934], ["B", "1a", 0.5649, 0.7477, 0.7246], ["B", "1a", 0.5665, 0.2301, 0.7267], ["B", "1a", 0.5747, 0.2057, 0.2243], ["B", "1a", 0.5912, 0.6919, 0.2233], ["B", "1a", 0.8004, -0.0071, 0.8499], ["B", "1a", 0.8089, 0.2374, 0.9758], ["B", "1a", 0.8174, 0.7397, 0.9755], ["B", "1a", 0.8173, 0.4721, 0.5178], ["B", "1a", 0.8189, 0.2195, 0.4748], ["B", "1a", 0.8202, 0.9871, 0.682], ["B", "1a", 0.8214, 0.4551, 0.3523], ["B", "1a", 0.8267, 0.7199, 0.4739], ["B", "1a", 0.8351, 0.9627, 0.1825], ["B", "1a", 0.841, 0.4893, 0.8483], ["B", "1a", 0.8449, 0.4697, 0.0163], ["B", "1a", 0.8691, 0.9473, 0.3516], ["O", "1a", 0.0054, 0.7122, 0.1468], ["O", "1a", 0.0114, 0.1772, 0.3029], ["O", "1a", 0.0167, 0.6894, 0.3018], ["O", "1a", 0.1869, 0.019, 0.4156], ["O", "1a", 0.2018, 0.5275, 0.5688], ["O", "1a", 0.2078, 0.2547, 0.7237], ["O", "1a", 0.2098, 0.5593, 0.0354], ["O", "1a", 0.2135, 0.7471, 0.7235], ["O", "1a", 0.214, 0.0584, 0.8818], ["O", "1a", 0.2178, 0.2204, 0.2249], ["O", "1a", 0.2194, 0.2624, 0.8974], ["O", "1a", 0.2287, 0.239, 0.0521], ["O", "1a", 0.2303, 0.7241, 0.2274], ["O", "1a", 0.2308, 0.7579, 0.8978], ["O", "1a", 0.2317, 0.756, 0.0542], ["O", "1a", 0.2449, 0.7228, 0.5509], ["O", "1a", 0.2449, 0.2233, 0.5513], ["O", "1a", 0.2468, 0.4752, 0.1769], ["O", "1a", 0.249, 0.2088, 0.3972], ["O", "1a", 0.2487, 0.9095, 0.6307], ["O", "1a", 0.2619, 0.4281, 0.7988], ["O", "1a", 0.259, 0.9754, 0.0233], ["O", "1a", 0.2635, 0.6929, 0.3977], ["O", "1a", 0.2894, 0.383, 0.3153], ["O", "1a", 0.3067, 0.8956, 0.1668], ["O", "1a", 0.355, 0.0524, 0.6642], ["O", "1a", 0.3848, 0.5668, 0.8119], ["O", "1a", 0.3971, 0.0448, 0.1302], ["O", "1a", 0.3956, 0.9692, 0.5227], ["O", "1a", 0.4073, 0.4671, 0.6781], ["O", "1a", 0.4105, 0.5193, 0.2856], ["O", "1a", 0.4453, 0.8862, 0.3811], ["O", "1a", 0.4464, 0.3809, 0.5372], ["O", "1a", 0.4567, 0.4128, 0.0695], ["O", "1a", 0.464, 0.234, 0.9765], ["O", "1a", 0.4688, 0.9214, 0.9158], ["O", "1a", 0.476, 0.7231, 0.9735], ["O", "1a", 0.484, 0.7508, 0.802], ["O", "1a", 0.4887, 0.2236, 0.8042], ["O", "1a", 0.4911, 0.7025, 0.4762], ["O", "1a", 0.4912, 0.217, 0.1474], ["O", "1a", 0.4968, 0.1783, 0.4754], ["O", "1a", 0.5003, 0.2099, 0.6498], ["O", "1a", 0.5004, 0.7212, 0.649], ["O", "1a", 0.5082, 0.1816, 0.2996], ["O", "1a", 0.5117, 0.691, 0.1461], ["O", "1a", 0.5159, 0.6907, 0.3019], ["O", "1a", 0.6929, 0.5384, 0.036], ["O", "1a", 0.6962, 0.0604, 0.909], ["O", "1a", 0.7064, 0.2541, 0.7264], ["O", "1a", 0.7105, 0.7635, 0.7235], ["O", "1a", 0.722, 0.2192, 0.2246], ["O", "1a", 0.7199, 0.2575, 0.9004], ["O", "1a", 0.7266, 0.0165, 0.3849], ["O", "1a", 0.7276, 0.5505, 0.5752], ["O", "1a", 0.7326, 0.2399, 0.0546], ["O", "1a", 0.7354, 0.7508, 0.549], ["O", "1a", 0.7359, 0.2248, 0.3968], ["O", "1a", 0.7374, 0.7452, 0.8975], ["O", "1a", 0.7408, 0.2221, 0.5525], ["O", "1a", 0.7414, 0.7346, 0.0527], ["O", "1a", 0.7452, 0.6944, 0.2235], ["O", "1a", 0.7444, -0.0053, 0.7639], ["O", "1a", 0.748, 0.7249, 0.3958], ["O", "1a", 0.7483, 0.895, 0.1654], ["O", "1a", 0.7519, 0.4602, 0.4357], ["O", "1a", 0.7578, 0.4239, 0.8208], ["O", "1a", 0.7989, 0.3819, 0.2929], ["O", "1a", 0.8115, 0.9091, 0.6237], ["O", "1a", 0.8476, 0.0384, 0.1223], ["O", "1a", 0.8668, 0.5658, 0.7932], ["O", "1a", 0.9008, 0.0574, 0.6623], ["O", "1a", 0.9083, 0.4782, 0.933], ["O", "1a", 0.9077, 0.5221, 0.3321], ["O", "1a", 0.911, 0.9563, 0.2637], ["O", "1a", 0.9326, 0.3927, 0.0754], ["O", "1a", 0.9531, 0.9252, 0.8718], ["O", "1a", 0.9707, 0.4046, 0.5377], ["O", "1a", 0.9729, 0.7404, 0.9742], ["O", "1a", 0.9734, 0.2122, 0.9745], ["O", "1a", 0.9778, 0.2089, 0.4746], ["O", "1a", 0.9827, 0.8713, 0.4018], ["O", "1a", 0.9847, 0.238, 0.6468], ["O", "1a", 0.9896, 0.2255, 0.8015], ["O", "1a", 0.9927, 0.6845, 0.4756], ["O", "1a", 0.9982, 0.7241, 0.8036], ["O", "1a", 1.0024, 0.7035, 0.6498], ["O", "1a", 1.0042, 0.1918, 0.1472]], "relaxed_in": "SCAN", "starting_structure": "a measured one from the Crystallography Open Database", "before_relaxation": {"space_group": "P1", "cell": {"a": 8.844, "b": 12.735, "c": 15.25, "alpha": 89.93, "beta": 89.99, "gamma": 69.72}, "sites": [["Na", "1a", 0, 0, 0], ["Na", "1a", 0.0025, 0.5098, 0.6592], ["Na", "1a", 0.0174, 0.4469, 0.1992], ["Na", "1a", 0.0224, 0.9625, 0.5289], ["Na", "1a", 0.1113, 0.5504, 0.8976], ["Na", "1a", 0.1203, 0.9934, 0.7582], ["Na", "1a", 0.124, 0.4772, 0.4324], ["Na", "1a", 0.1764, 0.9208, 0.2933], ["Na", "1a", 0.472, 0.0388, 0.7917], ["Na", "1a", 0.5167, 0.4963, 0.934], ["Na", "1a", 0.5195, 0.9737, 0.256], ["Na", "1a", 0.5231, 0.4264, 0.3996], ["Na", "1a", 0.6191, 0.0129, 0.0351], ["Na", "1a", 0.6266, 0.5157, 0.694], ["Na", "1a", 0.6404, 0.9753, 0.5073], ["Na", "1a", 0.6527, 0.4481, 0.1559], ["Be", "1a", 0.0294, 0.8028, 0.8827], ["Be", "1a", 0.0321, 0.2748, 0.0568], ["Be", "1a", 0.0405, 0.2827, 0.5473], ["Be", "1a", 0.0571, 0.751, 0.3886], ["Be", "1a", 0.0942, 0.1981, 0.8851], ["Be", "1a", 0.1, 0.6957, 0.051], ["Be", "1a", 0.1042, 0.1602, 0.3929], ["Be", "1a", 0.1083, 0.6684, 0.5578], ["Be", "1a", 0.2859, 0.3081, 0.802], ["Be", "1a", 0.2971, 0.7875, 0.6321], ["Be", "1a", 0.3056, 0.2641, 0.3047], ["Be", "1a", 0.3092, 0.7814, 0.1414], ["Be", "1a", 0.3294, 0.1906, 0.6412], ["Be", "1a", 0.3289, 0.7095, 0.8042], ["Be", "1a", 0.3299, 0.1873, 0.1324], ["Be", "1a", 0.3536, 0.662, 0.2982], ["Be", "1a", 0.5298, 0.2902, 0.0581], ["Be", "1a", 0.5354, 0.7984, 0.8928], ["Be", "1a", 0.5425, 0.2648, 0.5514], ["Be", "1a", 0.5459, 0.7662, 0.3854], ["Be", "1a", 0.5873, 0.201, 0.8906], ["Be", "1a", 0.6022, 0.6788, 0.0479], ["Be", "1a", 0.6065, 0.6871, 0.557], ["Be", "1a", 0.6148, 0.1574, 0.3841], ["Be", "1a", 0.7879, 0.3041, 0.8077], ["Be", "1a", 0.8017, 0.7743, 0.1429], ["Be", "1a", 0.8032, 0.7953, 0.6339], ["Be", "1a", 0.8116, 0.2641, 0.302], ["Be", "1a", 0.8241, 0.706, 0.8007], ["Be", "1a", 0.8313, 0.1758, 0.1346], ["Be", "1a", 0.8325, 0.1986, 0.643], ["Be", "1a", 0.8495, 0.6652, 0.3087], ["B", "1a", 0.0581, 0.2491, 0.7201], ["B", "1a", 0.0668, 0.736, 0.7201], ["B", "1a", 0.0751, 0.2052, 0.2217], ["B", "1a", 0.0776, 0.719, 0.2201], ["B", "1a", 0.2983, 0.2576, 0.9704], ["B", "1a", 0.3018, 0.4925, 0.0885], ["B", "1a", 0.3069, 0.7564, 0.9718], ["B", "1a", 0.3118, 0.9954, 0.9335], ["B", "1a", 0.3141, 0.4692, 0.2566], ["B", "1a", 0.3169, 0.982, 0.1032], ["B", "1a", 0.3259, 0.9886, 0.6025], ["B", "1a", 0.3265, 0.2142, 0.4708], ["B", "1a", 0.3291, 0.7163, 0.4704], ["B", "1a", 0.3363, 0.9676, 0.4331], ["B", "1a", 0.3386, 0.4991, 0.7599], ["B", "1a", 0.3451, 0.4696, 0.5889], ["B", "1a", 0.56, 0.7553, 0.7199], ["B", "1a", 0.5625, 0.241, 0.722], ["B", "1a", 0.5708, 0.2164, 0.22], ["B", "1a", 0.585, 0.7037, 0.2192], ["B", "1a", 0.7959, 0.003, 0.8471], ["B", "1a", 0.8056, 0.2468, 0.9714], ["B", "1a", 0.8122, 0.749, 0.9709], ["B", "1a", 0.8126, 0.482, 0.5125], ["B", "1a", 0.8151, 0.2298, 0.4704], ["B", "1a", 0.8161, 0.9964, 0.678], ["B", "1a", 0.8167, 0.4661, 0.3471], ["B", "1a", 0.8209, 0.7303, 0.4698], ["B", "1a", 0.83, 0.973, 0.179], ["B", "1a", 0.8353, 0.499, 0.8435], ["B", "1a", 0.8389, 0.4804, 0.0116], ["B", "1a", 0.8614, 0.9582, 0.3486], ["O", "1a", 0, 0.7215, 0.1423], ["O", "1a", 0.0072, 0.1879, 0.2985], ["O", "1a", 0.0105, 0.701, 0.2976], ["O", "1a", 0.1843, 0.0297, 0.4107], ["O", "1a", 0.1979, 0.5389, 0.5634], ["O", "1a", 0.2043, 0.2634, 0.7195], ["O", "1a", 0.2068, 0.5687, 0.0318], ["O", "1a", 0.2081, 0.7584, 0.719], ["O", "1a", 0.2094, 0.0693, 0.8768], ["O", "1a", 0.2144, 0.2308, 0.2205], ["O", "1a", 0.2153, 0.273, 0.893], ["O", "1a", 0.2244, 0.2505, 0.0481], ["O", "1a", 0.2242, 0.735, 0.2226], ["O", "1a", 0.2254, 0.768, 0.8933], ["O", "1a", 0.2256, 0.7662, 0.0497], ["O", "1a", 0.2391, 0.735, 0.5465], ["O", "1a", 0.2398, 0.2351, 0.5467], ["O", "1a", 0.2416, 0.4859, 0.1728], ["O", "1a", 0.2447, 0.2201, 0.3927], ["O", "1a", 0.2468, 0.9201, 0.6258], ["O", "1a", 0.2545, 0.4376, 0.7924], ["O", "1a", 0.2555, 0.9848, 0.0178], ["O", "1a", 0.2571, 0.7049, 0.3931], ["O", "1a", 0.285, 0.3937, 0.311], ["O", "1a", 0.2996, 0.9064, 0.1613], ["O", "1a", 0.3532, 0.0625, 0.658], ["O", "1a", 0.3751, 0.5769, 0.8082], ["O", "1a", 0.3909, 0.0552, 0.1254], ["O", "1a", 0.3922, 0.9803, 0.5174], ["O", "1a", 0.4007, 0.4792, 0.6742], ["O", "1a", 0.4037, 0.5311, 0.2819], ["O", "1a", 0.4402, 0.8964, 0.3763], ["O", "1a", 0.4438, 0.3934, 0.5339], ["O", "1a", 0.452, 0.4222, 0.0659], ["O", "1a", 0.46, 0.2443, 0.972], ["O", "1a", 0.4625, 0.9301, 0.9092], ["O", "1a", 0.4704, 0.7326, 0.9692], ["O", "1a", 0.4804, 0.7574, 0.7976], ["O", "1a", 0.4844, 0.235, 0.7996], ["O", "1a", 0.4855, 0.713, 0.4713], ["O", "1a", 0.4882, 0.2256, 0.1429], ["O", "1a", 0.4914, 0.1917, 0.4707], ["O", "1a", 0.4961, 0.2211, 0.645], ["O", "1a", 0.4957, 0.7302, 0.6441], ["O", "1a", 0.5042, 0.1928, 0.2956], ["O", "1a", 0.5056, 0.7025, 0.1416], ["O", "1a", 0.51, 0.7018, 0.2974], ["O", "1a", 0.6881, 0.5491, 0.0326], ["O", "1a", 0.69, 0.071, 0.9044], ["O", "1a", 0.7025, 0.2645, 0.7218], ["O", "1a", 0.7059, 0.7716, 0.7191], ["O", "1a", 0.7174, 0.2304, 0.22], ["O", "1a", 0.7169, 0.267, 0.8955], ["O", "1a", 0.72, 0.0286, 0.382], ["O", "1a", 0.722, 0.5607, 0.5693], ["O", "1a", 0.7288, 0.2491, 0.05], ["O", "1a", 0.7309, 0.7604, 0.5451], ["O", "1a", 0.7321, 0.2351, 0.3921], ["O", "1a", 0.7324, 0.755, 0.8931], ["O", "1a", 0.7364, 0.2334, 0.5482], ["O", "1a", 0.7355, 0.7455, 0.0484], ["O", "1a", 0.7384, 0.7074, 0.2192], ["O", "1a", 0.7413, 0.0055, 0.7604], ["O", "1a", 0.7425, 0.7351, 0.3914], ["O", "1a", 0.745, 0.9058, 0.1601], ["O", "1a", 0.7489, 0.4701, 0.4306], ["O", "1a", 0.753, 0.4337, 0.8154], ["O", "1a", 0.7941, 0.3926, 0.2882], ["O", "1a", 0.806, 0.9188, 0.6212], ["O", "1a", 0.8453, 0.0487, 0.1197], ["O", "1a", 0.8631, 0.5754, 0.7892], ["O", "1a", 0.8957, 0.0671, 0.6572], ["O", "1a", 0.9011, 0.4884, 0.9285], ["O", "1a", 0.9014, 0.5335, 0.3259], ["O", "1a", 0.903, 0.9671, 0.2608], ["O", "1a", 0.9279, 0.4038, 0.0701], ["O", "1a", 0.9465, 0.9344, 0.8699], ["O", "1a", 0.9655, 0.4145, 0.534], ["O", "1a", 0.9684, 0.7486, 0.9699], ["O", "1a", 0.9691, 0.2234, 0.9701], ["O", "1a", 0.9747, 0.2181, 0.4702], ["O", "1a", 0.9746, 0.883, 0.3982], ["O", "1a", 0.9812, 0.247, 0.6426], ["O", "1a", 0.9853, 0.236, 0.7972], ["O", "1a", 0.9874, 0.6957, 0.471], ["O", "1a", 0.9923, 0.7348, 0.799], ["O", "1a", 0.9978, 0.714, 0.645], ["O", "1a", 0.9995, 0.2037, 0.1427]]}}, "values": {"volume_Å3_per_atom": 9.47, "density_g_per_cm3": 2.51, "formation_energy_eV_per_atom": -2.735, "band_gap_eV": 5.6, "least_direct_gap_eV": 5.6, "magnetic_order": "none"}, "measured": ["The calculation began from the structure of COD 4121298 (Journal of the American Chemical Society, 2013, doi:10.1021/ja410543w)."], "notes_on_the_results": {"notes": ["Relaxed Na₂Be₄(B₂O₅)(BO₃)₂: space group P1, 168 atoms in the primitive cell, 9.47 Å³ per atom, 2.51 g/cm³", "Neighbours: Na1 has 9 O (3 at 2.22 to 2.27 and 6 at 2.65 to 3.31 Å) and 2 Be at 2.97 and 3.05 Å [2 more O at 3.40 to 3.41 Å]. Na2 and Na7 have 7 O (5 at 2.31 to 2.67 and 2 at 2.99 to 3.17 Å) and 1 Be at 2.91 to 3.05 Å [more O from 3.35 Å]. Na3 has 6 O (3 at 2.25 to 2.29 and 3 at 2.63 to 2.74 Å) [1 more O at 3.24 Å]. Na4 and Na13 have 6 O at 2.29 to 2.96 Å [more O from 3.06 Å]. Na5 has 7 O (3 at 2.23 to 2.30 and 4 at 2.60 to 2.84 Å) [1 more O at 3.21 Å]. Na6 has 7 O (4 at 2.31 to 2.53 and 3 at 2.89 to 2.92 Å) [1 more O at 3.30 Å]. Na8 has 6 O at 2.26 to 2.55 Å [1 more O at 2.96 Å]. Na9 and Na12 have 6 O at 2.25 to 2.83 Å [more O from 3.19 Å]. Na10 has 7 O at 2.32 to 3.00 Å [2 more O at 3.35 to 3.40 Å]. Na11 has 6 O (3 at 2.30 to 2.35 and 3 at 2.77 to 2.83 Å) [2 more O at 3.33 to 3.37 Å]. Na14 has 8 O (3 at 2.23 to 2.24, 3 at 2.60 to 2.80 and 2 at 3.14 to 3.20 Å) and 2 Be at 2.95 and 3.14 Å [1 more O at 3.51 Å]. Na15 has 5 O (3 at 2.18 to 2.22 and 2 at 2.57 to 2.66 Å) [1 more O at 3.00 Å]. Na16 has 8 O at 2.35 to 3.03 Å and 1 Be at 2.98 Å [3 more O at 3.51 to 3.59 Å]. Be1 to Be32 have 4 O at 1.57 to 1.69 Å [BeO₄ tetrahedron, angles 104 to 118°]. B1 to B32 have 3 O at 1.35 to 1.41 Å. O1 to O3, O11, O12, O14, O17, O23, O38, O40, O41, O43, O47, O51, O59 to O62, O64, O81, O83 and O88 have 1 B at 1.36 to 1.38 Å and 2 Be at 1.61 to 1.67 Å. O4, O25, O26, O31, O36, O54, O55, O67 and O76 have 1 B at 1.35 Å, 1 Be at 1.58 to 1.59 Å and 2 Na (1 at 2.22 to 2.28 and 1 at 2.59 to 2.89 Å). O5, O9, O20, O28, O32, O34, O48, O65, O72, O74, O77, O78 and O82 have 1 B at 1.35 to 1.36 Å, 1 Be at 1.57 to 1.60 Å and 2 Na at 2.27 to 2.55 Å. O6 has 1 B at 1.37 Å, 2 Be at 1.64 and 1.66 Å and 2 Na at 3.17 and 3.19 Å. O7, O21 and O33 have 1 B at 1.35 Å, 1 Be at 1.58 to 1.60 Å and 2 Na (1 at 2.23 to 2.25 and 1 at 2.99 to 3.03 Å). O8, O10, O16, O37, O42, O45, O52, O53, O56, O80, O84 and O85 have 1 B at 1.36 to 1.38 Å, 2 Be at 1.62 to 1.69 Å and 1 Na at 2.63 to 2.94 Å. O13, O39, O44, O57, O58, O79, O86 and O87 have 1 B at 1.37 to 1.38 Å, 2 Be at 1.62 to 1.68 Å and 1 Na at 2.45 to 2.60 Å. O15, O19, O35, O46 and O50 have 1 B at 1.36 to 1.37 Å, 2 Be at 1.61 to 1.67 Å and 1 Na at 2.96 to 3.16 Å. O18, O22, O29, O30, O63, O66, O73 and O75 have 2 B at 1.39 to 1.41 Å (128 to 138° apart) and 1 Na at 2.18 to 2.33 Å. O24, O27, O49, O68 and O71 have 1 B at 1.35 to 1.37 Å, 1 Be at 1.59 to 1.60 Å and 3 Na (1 at 2.29 to 2.35 and 2 at 2.60 to 2.87 Å). O69 and O70 have 1 B at 1.35 to 1.36 Å, 1 Be at 1.58 to 1.59 Å and 2 Na (1 at 2.22 to 2.24 and 1 at 2.53 to 2.56 Å). The shortest Na–B distance is 2.72 Å, Be–Be 2.72 Å, Na–Be 2.89 Å and Na–Na 3.29 Å.", "DFT ends in this structure both from the starting structure and from a learned potential's guess.", "Formation energy: −2.735 eV per atom, from bcc Na (space group Im-3m), hcp Be (space group P6_3/mmc), α-rhombohedral B (space group R-3m) and O₂ molecules.", "Magnetism: no moments survive from a start with parallel spins.", "Band gap (SCAN): 5.60 eV, direct, at Γ."]}, "run_times": {"this_calculation": ["The learned potential PET-MAD, first guess at the structure, which DFT may not use (168 atoms): 5.6 min on 4 vCPUs (AMD EPYC).", "VASP, SCAN single point, 2 runs (168 atoms, 4 k-points, spin-polarised, light settings): 1.8 to 2.0 h each on 16 vCPUs.", "VASP, SCAN single point (168 atoms, 12 k-points): 61 min on 32 vCPUs (AMD EPYC).", "The learned potential PET-OMat, finite-difference Hessian to precondition DFT's relaxation, 2 runs (168 atoms): 4.9 to 5.4 min each on 4 vCPUs (Intel Xeon).", "VASP, SCAN relaxation, 2 runs (168 atoms, 4 k-points): 96 min (9 steps) and 4.2 h (17 steps) on 32 vCPUs.", "VASP, SCAN single point with band energies (168 atoms, 8 k-points, bands at 51 k-points): 3.6 h on 32 vCPUs (AMD EPYC).", "Together these used 397 vCPU-hours."]}}